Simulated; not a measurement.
{"formula": "TlGaUBr6", "space_group": "P-31c", "property": "magnetic ground state among collinear orders", "method": {"name": "r²SCAN+U (U = 1 eV on uranium)", "program": "dft", "known_error": "On oxides and halides of Ce and uranium we have tested it on only two measured magnets, which are too few to give its error."}, "notes": ["The moments are spins alone, and a site's is that within a sphere whose radius is about 0.4 of its atom's shortest bond.", "The values with spin–orbit coupling rest on a further run, with no atom moved and the spins started along c. All the others leave it out. A small change in an actinide's spin doesn't show that the coupling matters little.", "The moments on uranium are the spins alone, without the orbital moment, which opposes the spin and is usually as large or larger. The real moments on uranium, and their order, may be quite different, or they may vanish.", "In our tests on UO₂, CeO₂ and CeF₃, the gap in r²SCAN+U was about 1 to 3 eV too narrow (against the measured gaps in Chen and Kaltsoyannis, J. Phys. Chem. C 126, 11426, 2022; Lukens et al., Chemical Science, 2023; and Itoh et al., Journal of Luminescence, 2009).", "With spin–orbit coupling a gap in r²SCAN+U is usually too narrow, so it needn't be nearer the real one than the gap without."], "caution": "Some of these results are doubtful; see the notes after them.", "structure": {"cell": {"a": 7.717, "c": 13.565}, "sites": [["Tl", "2b", 0, 0, 0], ["Ga", "2c", "1/3", "2/3", 0.25], ["U", "2d", "2/3", "1/3", 0.25], ["Br", "12i", 0.0291, 0.3795, 0.6311]], "relaxed_in": "r²SCAN+U (U = 1 eV on uranium)", "starting_structure": "a calculated one from the Alexandria database"}, "values": {"magnetic_order": "ferromagnetic", "kind_of_order_is_decided_in_this_method": false, "net_moment_μB_per_formula_unit": 2.0, "magnetisation_T": 0.067, "site_moments_μB": {"U": 1.97}, "with_spin_orbit": {"sizes_of_spin_moments_μB": {"U": 1.86}, "net_spin_moment_μB_per_formula_unit": 1.9}, "without_it_on_the_same_k_points": {"sizes_of_spin_moments_μB": {"U": 1.97}, "net_spin_moment_μB_per_formula_unit": 2.0}}, "ground_state": {"method": "r²SCAN+U", "program": "dft", "energy_above_hull_meV_per_atom": 107}, "notes_on_the_results": {"notes": ["The magnetic order is undecided, since the lowest states are too close to rank with confidence. One of them has opposed spins and no net moment, and the values are for another. The spins lie 7.7 Å or more apart and hardly couple, so they would be paramagnetic at all but the lowest temperatures.", "This is the lowest state found from seven collinear starts. The gap depends on the order: in r²SCAN+U and on the same k-points, another state, with opposed spins and no net moment, has a gap that is 0.14 eV wider.", "The electrons with a U may settle in several states, and this is the lowest that a search found in this cell."]}}